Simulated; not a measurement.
{"formula": "C39H32CuIOP2", "space_group": "P1", "property": "relaxed structure and formation energy", "method": {"name": "r²SCAN+rVV10", "program": "dft", "known_error": "On molecular and organic crystals with hydrogen in our tests, none with a Hubbard U, it put 14 formation energies 0.1 eV per atom below their measured enthalpies, and made volumes 5% too small, on average. Its competing phases and elements may have used any of our builds. Put on one zero, their energies agreed within 0.13 meV per atom in nine of ten, but about one magnetic run in fifty ended in another state."}, "notes": ["The values with spin–orbit coupling rest on a further run, with no atom moved. All the others leave it out.", "The hull is built from a list of measured and predicted phases of these elements, in the same method. Most of those were relaxed by a learned potential and then loosely by DFT, which in a few left the potential's cell as it was.", "In our tests the cohesive energies of 22 transition metals missed by 0.4 eV per atom on average, and a compound carries its elements' errors in proportion.", "The formation energy leaves out zero-point energy, which matters with so much hydrogen.", "The cohesive energy is relative to free atoms, and not to free molecules.", "An organic compound can lie far above the hull and still keep, since its bonds change only over high barriers.", "The groups are judged by their atoms' distances, and leave out bonds to metals.", "A label such as H1 counts that element's sites, in the structure's order.", "Our list of phases has no other structure of this formula, so none was compared.", "r²SCAN binds monovalent Cu in halides too weakly against divalent Cu and the metal, by 0.3 to 0.5 eV for each Cu atom in our tests against measurement. So it makes the real CuCl, CuBr and CuI unstable, and halides with less Cu too stable.", "r²SCAN+rVV10 puts Cu's and Ag's filled d levels too high, so such a compound's gap is typically 0.6 to 1.1 eV too narrow, and can close."], "values": {"formation_energy_eV_per_atom": -0.019, "energy_above_hull_meV_per_atom": 171, "cohesive_energy_eV_per_atom": 5.16, "band_gap_eV": 2.5, "gap_is_direct": true, "least_direct_gap_eV": 2.5, "density_g_per_cm3": 1.63, "volume_Å3_per_atom": 10.32, "magnetic_order": "none", "formation_energy_with_spin_orbit_eV_per_atom": -0.019, "band_gap_with_spin_orbit_eV": 2.47, "least_direct_gap_with_spin_orbit_eV": 2.48, "covalent_groups_of_non_metals_per_formula_unit": {"C39H32OP2": 1}, "dimensions_of_bonding": 0, "is_polar": true, "nearest_neighbours_Å": {"H–C": 1.08, "C–O": 1.37, "C–C": 1.39, "C–P": 1.81, "Cu–P": 2.21, "Cu–I": 2.51}, "neighbours": {"Cu": "2 P at 2.21 and 2.22 Å (120° apart), 1 I at 2.51 Å and 1 O at 2.85 Å [CuP₂I trigonal plane]", "H1, H2, H3, H4, H5, H6, H7, H8, H9, H10, H11, H12, H13, H14, H15, H16, H17, H18, H19, H20, H21, H22, H23, H24, H25, H26, H27, H28, H29, H30, H31 and H32": "1 C at 1.08 to 1.09 Å", "C1, C6, C8, C28, C34 and C38": "2 C at 1.39 to 1.40 Å (117 to 119° apart) and 1 P at 1.81 to 1.82 Å", "C2, C3, C4, C5, C7, C9, C10, C11, C12, C14, C15, C16, C17, C18, C19, C20, C23, C25, C29, C31, C32, C33, C35, C36, C37 and C39": "1 H at 1.08 to 1.09 Å and 2 C at 1.39 to 1.40 Å (C–C–C 120 to 121°)", "C13 and C24": "3 H at 1.09 Å and 1 C at 1.52 to 1.54 Å", "C21 and C26": "3 C at 1.39 to 1.52 Å", "C22": "4 C (3 at 1.52 and 1 at 1.54 Å)", "C27 and C30": "1 O at 1.37 to 1.38 Å and 2 C at 1.39 to 1.40 Å", "P1 and P2": "3 C at 1.81 to 1.82 Å and 1 Cu at 2.21 to 2.22 Å", "O": "2 C at 1.37 and 1.38 Å (117° apart) and 1 Cu at 2.85 Å", "I": "1 Cu at 2.51 Å"}, "lowest_mixture_of_other_formulas": [{"formula": "C", "share_of_atoms": 0.396}, {"formula": "CH4", "space_group": "I-43m", "share_of_atoms": 0.301, "formation_energy_eV_per_atom": -0.258, "structure_is_from": "the Materials Project"}, {"formula": "C4H12PI", "space_group": "P6_3mc", "share_of_atoms": 0.237, "formation_energy_eV_per_atom": -0.26, "structure_is_by_analogy": true}, {"formula": "CH5PO3", "space_group": "P2_1/c", "share_of_atoms": 0.044, "formation_energy_eV_per_atom": -1.091, "structure_is_from": "the Materials Project"}, {"formula": "Cu2P", "space_group": "Fm-3m", "share_of_atoms": 0.018, "formation_energy_eV_per_atom": -0.118, "structure_is_from": "Alexandria"}, {"formula": "CuP2", "space_group": "P2_1/c", "share_of_atoms": 0.004, "formation_energy_eV_per_atom": -0.168, "structure_is_from": "the Materials Project"}], "energy_above_that_mixture_meV_per_atom": 171}, "structure": {"cell": {"a": 9.723, "b": 9.882, "c": 10.411, "alpha": 104.92, "beta": 103.01, "gamma": 117.6}, "sites": [["Cu", "1a", -0.0031, 0.002, -0.0006], ["H", "1a", 0.04, 0.2604, 0.4777], ["H", "1a", 0.0709, 0.59, 0.8408], ["H", "1a", 0.1151, 0.5365, 0.3057], ["H", "1a", 0.0784, -0.0136, 0.3205], ["H", "1a", 0.2017, 0.1563, 0.729], ["H", "1a", 0.2759, 0.8076, 0.2889], ["H", "1a", 0.2622, 0.0459, 0.9395], ["H", "1a", 0.2607, 0.8904, 0.7517], ["H", "1a", 0.3281, 0.6511, 0.7915], ["H", "1a", 0.2622, -0.0209, 0.5201], ["H", "1a", 0.2832, 0.7444, 0.5359], ["H", "1a", 0.3069, 0.9281, 0.0238], ["H", "1a", 0.3595, 0.1298, 0.1295], ["H", "1a", 0.3544, 0.3522, 0.0822], ["H", "1a", 0.3917, 0.4332, 0.7362], ["H", "1a", 0.4776, 0.4924, 0.429], ["H", "1a", 0.4846, 0.8543, 0.1776], ["H", "1a", 0.4953, 0.2991, 0.9301], ["H", "1a", 0.5226, 0.6254, 0.0726], ["H", "1a", 0.5453, 0.1665, 0.3061], ["H", "1a", 0.5581, 0.2255, 0.6718], ["H", "1a", 0.5581, 0.7975, 0.5415], ["H", "1a", 0.5997, 0.3946, 0.1227], ["H", "1a", 0.6633, 0.4817, 0.6258], ["H", "1a", 0.7092, 0.3681, 0.0148], ["H", "1a", 0.7837, 0.2291, 0.5087], ["H", "1a", 0.7961, 0.7723, 0.2692], ["H", "1a", 0.7977, 0.959, 0.48], ["H", "1a", 0.8822, 0.3159, 0.8351], ["H", "1a", 0.8857, 0.582, 0.2959], ["H", "1a", 0.9688, 0.5691, 0.5347], ["H", "1a", 0.9662, 0.7531, 0.7459], ["C", "1a", 0.0281, 0.2159, 0.7814], ["C", "1a", 0.0997, 0.495, 0.8145], ["C", "1a", 0.1728, 0.2514, 0.7539], ["C", "1a", 0.2058, 0.5568, 0.2562], ["C", "1a", 0.2431, 0.5291, 0.7873], ["C", "1a", 0.2294, 0.4288, 0.1998], ["C", "1a", 0.2054, 0.0963, 0.3892], ["C", "1a", 0.2635, 0.241, 0.3632], ["C", "1a", 0.2795, 0.4068, 0.7567], ["C", "1a", 0.2966, 0.7093, 0.2471], ["C", "1a", 0.3102, 0.0914, 0.5003], ["C", "1a", 0.3422, 0.4543, 0.132], ["C", "1a", 0.3546, 0.0546, 0.0293], ["C", "1a", 0.3838, 0.9168, 0.7575], ["C", "1a", 0.4129, 0.7352, 0.1837], ["C", "1a", 0.3963, 0.8343, 0.6348], ["C", "1a", 0.4297, 0.3798, 0.4486], ["C", "1a", 0.4353, 0.6072, 0.1255], ["C", "1a", 0.4759, 0.2296, 0.5851], ["C", "1a", 0.5352, 0.3732, 0.5588], ["C", "1a", 0.5267, 0.0315, 0.8863], ["C", "1a", 0.5285, 0.1362, 0.0231], ["C", "1a", 0.5516, 0.8643, 0.6378], ["C", "1a", 0.5866, 0.3103, 0.0226], ["C", "1a", 0.656, 0.1798, 0.2889], ["C", "1a", 0.6629, 0.1632, 0.1538], ["C", "1a", 0.6805, 0.0589, 0.8863], ["C", "1a", 0.6981, 0.9783, 0.7653], ["C", "1a", 0.791, 0.2149, 0.4041], ["C", "1a", 0.8094, 0.1833, 0.1405], ["C", "1a", 0.8327, 0.7681, 0.3737], ["C", "1a", 0.8329, 0.8723, 0.4922], ["C", "1a", 0.8835, 0.6604, 0.3889], ["C", "1a", 0.8821, 0.868, 0.6274], ["C", "1a", 0.9311, 0.6542, 0.5224], ["C", "1a", 0.9301, 0.7576, 0.6412], ["C", "1a", 0.9361, 0.2339, 0.3873], ["C", "1a", 0.9468, 0.2173, 0.2533], ["C", "1a", 0.9925, 0.3393, 0.812], ["P", "1a", 0.1191, 0.2258, 0.2065], ["P", "1a", 0.9065, 0.0154, 0.7913], ["O", "1a", 0.8258, 0.1706, 0.0108], ["I", "1a", 0.871, 0.7135, 0.9956]], "relaxed_in": "r²SCAN+rVV10", "before_relaxation": {"source": "a measured one from the Crystallography Open Database", "space_group": "P1", "cell": {"a": 9.795, "b": 10.039, "c": 10.579, "alpha": 104.97, "beta": 103.25, "gamma": 117.22}, "sites": [["Cu", "1a", 0, 0, 0], ["H", "1a", 0.0289, 0.2594, 0.4618], ["H", "1a", 0.0438, 0.558, 0.8325], ["H", "1a", 0.111, 0.5254, 0.2901], ["H", "1a", 0.125, 0.0025, 0.318], ["H", "1a", 0.2008, 0.1812, 0.741], ["H", "1a", 0.2492, 0.7708, 0.2738], ["H", "1a", 0.2767, 0.0376, 0.9438], ["H", "1a", 0.2823, 0.8918, 0.7526], ["H", "1a", 0.2886, 0.6297, 0.7922], ["H", "1a", 0.2997, 0.0086, 0.5127], ["H", "1a", 0.3045, 0.7614, 0.5509], ["H", "1a", 0.322, 0.9386, 0.0234], ["H", "1a", 0.3645, 0.1173, 0.1148], ["H", "1a", 0.3661, 0.3789, 0.106], ["H", "1a", 0.3669, 0.4395, 0.7464], ["H", "1a", 0.4502, 0.488, 0.4434], ["H", "1a", 0.4584, 0.833, 0.1884], ["H", "1a", 0.5031, 0.2871, 0.9358], ["H", "1a", 0.5127, 0.6312, 0.0989], ["H", "1a", 0.562, 0.1657, 0.2954], ["H", "1a", 0.5632, 0.2543, 0.6634], ["H", "1a", 0.5631, 0.8096, 0.5569], ["H", "1a", 0.5956, 0.3732, 0.1067], ["H", "1a", 0.6296, 0.4906, 0.6355], ["H", "1a", 0.6955, 0.3492, 0.0122], ["H", "1a", 0.7874, 0.2291, 0.4884], ["H", "1a", 0.8176, 0.7916, 0.2952], ["H", "1a", 0.8218, 0.9628, 0.4908], ["H", "1a", 0.88, 0.3035, 0.829], ["H", "1a", 0.8819, 0.6016, 0.3111], ["H", "1a", 0.9466, 0.577, 0.527], ["H", "1a", 0.9498, 0.7487, 0.7266], ["C", "1a", 0.0207, 0.2125, 0.7834], ["C", "1a", 0.0754, 0.4808, 0.814], ["C", "1a", 0.1688, 0.258, 0.7597], ["C", "1a", 0.1923, 0.5461, 0.2502], ["C", "1a", 0.2214, 0.5238, 0.79], ["C", "1a", 0.2254, 0.4246, 0.2003], ["C", "1a", 0.2268, 0.1039, 0.384], ["C", "1a", 0.2653, 0.2446, 0.3638], ["C", "1a", 0.2678, 0.4112, 0.7628], ["C", "1a", 0.2756, 0.6916, 0.2422], ["C", "1a", 0.3319, 0.1057, 0.497], ["C", "1a", 0.3439, 0.4604, 0.1429], ["C", "1a", 0.3579, 0.0481, 0.0261], ["C", "1a", 0.3891, 0.9142, 0.7575], ["C", "1a", 0.3974, 0.728, 0.1894], ["C", "1a", 0.4022, 0.836, 0.6372], ["C", "1a", 0.4184, 0.3896, 0.4566], ["C", "1a", 0.4303, 0.6092, 0.1378], ["C", "1a", 0.4866, 0.2525, 0.5883], ["C", "1a", 0.5264, 0.3904, 0.5703], ["C", "1a", 0.5294, 0.0251, 0.8854], ["C", "1a", 0.5299, 0.1276, 0.0202], ["C", "1a", 0.556, 0.8646, 0.6402], ["C", "1a", 0.5863, 0.3005, 0.0185], ["C", "1a", 0.6593, 0.1774, 0.2828], ["C", "1a", 0.6646, 0.1564, 0.1502], ["C", "1a", 0.6812, 0.0498, 0.885], ["C", "1a", 0.6998, 0.9752, 0.7668], ["C", "1a", 0.7938, 0.2152, 0.398], ["C", "1a", 0.8091, 0.1745, 0.1369], ["C", "1a", 0.8454, 0.783, 0.3836], ["C", "1a", 0.8474, 0.8842, 0.4992], ["C", "1a", 0.8826, 0.6704, 0.3923], ["C", "1a", 0.887, 0.873, 0.6294], ["C", "1a", 0.9212, 0.6562, 0.52], ["C", "1a", 0.9232, 0.7584, 0.6385], ["C", "1a", 0.9374, 0.2332, 0.3824], ["C", "1a", 0.9468, 0.2122, 0.2483], ["C", "1a", 0.978, 0.33, 0.8116], ["P", "1a", 0.121, 0.2248, 0.2057], ["P", "1a", 0.9092, 0.0161, 0.7924], ["O", "1a", 0.8264, 0.1607, 0.0089], ["I", "1a", 0.8655, 0.7183, 0.9975]]}}, "measured": ["Measured at 173 K: a = 9.795 Å, b = 10.039 Å, c = 10.579 Å, α = 104.97°, β = 103.25° and γ = 117.22° (Journal of the American Chemical Society, 2010; COD 4102095). The relaxed volume is 4.0% smaller. In the measured cell, the relaxed fractional coordinates put every atom but H within 0.24 Å of its measured place, and every H within 0.44 Å. A measured place of H is often rough, above all where it was found with X-rays, which hardly see H and put it too near the atom that it is bonded to."], "notes_on_the_results": {"notes": ["DFT reaches this structure both by itself and after a learned potential has taken the relaxation's first steps. No distortion of lower symmetry was looked for, except any that an order of spins or orbitals brings, so the crystal may be unstable against one.", "The strongest bonds, judged by their lengths, form separate CuH₃₂C₃₉P₂OI groups, and the shortest contact between those is H–H at 2.14 Å. Between atoms other than H it is Cu–C at 3.20 Å.", "The formation energy is relative to fcc Cu, H₂ molecules, graphite, black P (measured enthalpies usually start from red P or else from white P, which lies higher), O₂ molecules and solid I₂.", "No moments survive from a start with parallel spins.", "The band gap is direct, at the zone-boundary point k = (0, 0, 0.5). The conduction bands are as low at a point near k = (0.2, −0.2, 0.33), to within 0.01 eV. Here k is in the reciprocal axes of the conventional cell."]}, "run_times": {"relaxation_and_ground_state": ["The learned potential PET-MAD, first guess at the structure, which DFT may not use (76 atoms): 53 s on 4 vCPUs (Intel Xeon).", "r²SCAN+rVV10 single point, 3 runs (76 atoms): from 17 s (8 k-points) to 99 s (3×3×3 k-mesh, spin-polarised) on 16 vCPUs (Intel Xeon), summing to 3.2 min.", "r²SCAN+rVV10 relaxation, 3 runs (76 atoms): from 80 s (8 k-points, 10 steps) to 5.1 min (3×3×3 k-mesh, 12 steps) on 16 vCPUs (Intel Xeon), summing to 8.3 min.", "r²SCAN+rVV10 single point with band energies, 2 runs (76 atoms, 3×3×3 k-mesh): 1.9 min (bands at 24 k-points) and 2.0 min (bands at 69 k-points) on 16 vCPUs (Intel Xeon).", "r²SCAN+rVV10+SOC single point with band energies (76 atoms, 8 k-points, bands at 12 k-points): 2.1 min on 16 vCPUs (Intel Xeon).", "Together these used 4.7 vCPU-hours."]}}